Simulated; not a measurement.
{"formula": "BaCuBi", "space_group": "P6_3/mmc", "property": "Seebeck coefficient against doping and temperature", "of": {"carriers": "electrons"}, "method": {"name": "Boltzmann equation at a constant relaxation time, on HSE06's bands with spin–orbit coupling, as our own script fitted them to its levels and r²SCAN's", "program": "The DFT code and BoltzTraP2 26.3.1", "known_error": "In our tests on five undoped semimetals at 300 K, it had the wrong sign in two, and missed the measured coefficients by 8 to 79 μV/K, while it gave another, Fe₂VAl, a false gap of about 1 eV. In later tests with the DFT code on ScAs and WSi₂, whose bands overlap by over 1 eV, it had the right signs, and missed their small coefficients by up to 7 μV/K. Our only test on a doped crystal whose bands overlap by over 0.1 eV in r²SCAN was Cu₃SbSe₄, which is really a semiconductor, and there it missed measured coefficients by up to 370 μV/K."}, "notes": ["BoltzTraP2 interpolated the bands from 295 k-points that symmetry leaves distinct, and misses further points near the edges by about 2 meV.", "Each mass is that of one parabolic band with as many electrons and the same conductivity or Seebeck coefficient. Those are of the electrons alone, and count the undoped crystal's own among them.", "The values without an axis are for grains of all orientations side by side.", "While one sign of carrier conducts, the coefficient depends on how the relaxation time changes with energy, and not on its length. The second set of values has scattering in proportion to the density of states, which in doped crystals missed measurements by more, nearly always falling short, and sometimes had the wrong sign. Among undoped semimetals it had the measured sign in CoSi, NbP, NbAs, TaAs and ScAs, but on r²SCAN's bands not in Fe₂VAl.", "Doping only moves the Fermi level in the static crystal's bands, which is crude at 10²¹ per cm³. Phonon drag and polarons are left out, and whether the crystal can be so doped or so heated isn't calculated."], "caution": "Some of these results are doubtful; see the notes after them.", "structure": {"cell": {"a": 4.691, "c": 9.524}, "sites": [["Ba", "2a", 0, 0, 0], ["Cu", "2c", "1/3", "2/3", 0.25], ["Bi", "2d", "1/3", "2/3", 0.75]], "relaxed_in": "r²SCAN+rVV10", "starting_structure": "a measured one from the Crystallography Open Database"}, "values": {"seebeck_coefficient_microvolt_per_K": null}, "ground_state": {"method": "r²SCAN+rVV10", "program": "dft", "energy_above_hull_meV_per_atom": 62, "magnetic_order": "none"}, "notes_on_the_results": {"notes": ["Those differ slightly, which adds to the error of any difference between the runs, and can by itself fail a check.", "The fit to HSE06's levels misses by more than our check allows. So the figures are only a guide, and aren't counted as this crystal's values.", "The bands are r²SCAN's, corrected by a fit to HSE06's own levels at 65 k-points. Near the edges the fit misses a point that is left out of it by about 136 meV, on average.", "The bands have an overlap of 0.30 eV, against an overlap of 0.40 eV in r²SCAN with spin–orbit coupling. A narrow gap or an overlap can change much with the method, and these results with it.", "Within 0.3 eV of their bottom, the conduction bands have minima at M (3 valleys) and at M (3 valleys, 0.12 eV higher). Valleys with a barrier of under 15 meV between them count as one.", "If the real crystal has a gap, even HSE06 may leave it too narrow or closed, since the structure was relaxed without one, which can move the bonds that set it.", "The undoped crystal's own electrons and holes change the coefficient by 10 μV/K or more up to 10²⁰ per cm³ at 300 K, up to 10²¹ at 600 K and up to 10²¹ at 900 K, and the second set's often at heavier doping and lower temperature too. Those values hang on the overlap, and on giving electrons and holes the same relaxation time.", "The undoped values hang on the overlap, and the coefficient above all on the assumption that electrons and holes have the same relaxation time. At 300, 600 and 900 K the two sets disagree even in its sign, so the bands alone don't settle it.", "The highest power factor is sought among the dopings of 10¹⁷ to 10²¹ per cm³ that give the coefficient the carriers' own sign, and leave the Fermi level within 0.5 eV of the overlap. At 600 and 900 K it is still rising at one of those limits. At 300 K its coefficient is under 100 μV/K in size, so the carriers' own conduction of heat would leave a poor thermoelectric.", "The remaining notes are on the crystal's structure and ground state.", "The ground state's bands, in r²SCAN+rVV10, touch or overlap only slightly, and that functional can close a real gap.", "Spin–orbit coupling takes the ground state's density of states at the Fermi level from 0.04 to 0.08 per eV per atom."]}, "run_times": {"this_property": ["r²SCAN single point, 2 runs (6 atoms): 5 s (75 k-points) and 14 s (726 k-points) on 4 vCPUs (AMD EPYC).", "r²SCAN single point with band energies, 2 runs (6 atoms, 324 k-points): 12 s (bands at 8 k-points) and 22 s (bands at 115 k-points) on 4 vCPUs (AMD EPYC).", "r²SCAN single point with band energies (6 atoms, 324 k-points, bands at 331 k-points): 11 s on 16 vCPUs (AMD EPYC).", "r²SCAN+SOC single point with band energies, 7 runs (6 atoms, 405 k-points): from 9 s (bands at 14 k-points) to 34 s (bands at 120 k-points) on 16 vCPUs, summing to 2.3 min.", "Gaussian-process model of a hybrid's correction to the bands, 5 runs: 1 to 2 s each on 4 vCPUs, summing to 7 s.", "HSE06+SOC single point with band energies (6 atoms, 32 k-points, bands at 18 k-points, light settings): 7.6 min on 16 vCPUs (AMD EPYC).", "HSE06+SOC single point with band energies, 3 runs (6 atoms, 32 k-points, bands at 13 k-points, light settings): 1.7 min each on 16 vCPUs (AMD EPYC), summing to 5.1 min.", "BoltzTraP2, band interpolation and Boltzmann transport (6 atoms, 6 bands, 295 irreducible k-points): 15 s on 4 vCPUs (AMD EPYC).", "BoltzTraP2, band interpolation and search for valleys (6 atoms, 6 bands, 295 irreducible k-points): 12 s on 4 vCPUs (AMD EPYC).", "Together these used 4.1 vCPU-hours."]}}